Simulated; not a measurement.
{"formula": "TmNbO4", "space_group": "C2/c", "property": "band gap", "method": {"name": "HSE06, without phonons or spin–orbit coupling", "program": "our DFT code"}, "notes": ["HSE06's band edges were sought on its k-mesh, at points where the ground state's bands lie at or near their edges, and where its own levels pointed to a narrower gap. So a place that symmetry doesn't fix is usually taken from those bands, and is only rough.", "Real 4f levels can lie within the gap, and absorb light below it.", "Coordinates of k are in the reciprocal axes of the conventional cell.", "The remaining notes are on the crystal's structure and ground state.", "Tm is calculated as trivalent, with its 4f electrons held in the core, so their moment and levels are left out. Its PAW file is pslibrary's, regenerated with an added f projector that was set by agreement with VASP."], "structure": {"cell": {"a": 7.015, "b": 10.822, "c": 5.054, "beta": 132.14}, "sites": [["Tm", "4e", 0, 0.1281, 0.25], ["Nb", "4e", 0, 0.6097, 0.25], ["O", "8f", 0.1649, 0.2879, 0.663], ["O", "8f", 0.2499, 0.0322, 0.7934]], "relaxed_in": "r²SCAN", "starting_structure": "a calculated one from the Materials Project"}, "values": {"band_gap_eV": 5.22, "gap_type": "indirect", "valence_top_at": "Γ", "conduction_bottom_at": "near k = (0.09, 0, 0.4)", "least_direct_gap_eV": 5.39, "least_direct_gap_at": "Γ"}, "ground_state": {"method": "r²SCAN", "program": "our DFT code", "energy_above_hull_meV_per_atom": 0, "band_gap_eV": 4.13, "magnetic_order_without_4f_moments": "none"}, "notes_on_the_results": {"on_the_method": {"known_error": "In our tests on 35 oxides of early transition metals to which it gave over 4 eV, HSE06's gap was always wider than the measured one, mostly an edge of absorption, by 1.0 eV on average."}}, "run_times": {"this_property": ["Our DFT code, HSE06 single point with band energies (12 atoms, 45 k-points, bands at 10 k-points): 68 s on 16 vCPUs (AMD EPYC)."]}}